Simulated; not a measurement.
{"material": "amorphous Hf₀.₇Ge₀.₃O₂ on monolayer MoSe₂", "family": "amorphous insulators on monolayer channels", "design": {"channel": "MoSe2", "host": "Hf", "guest": "Ge", "share": 0.3, "nitrogen": 0}, "what": "band alignment of amorphous Hf₀.₇Ge₀.₃O₂ and monolayer MoSe₂, as the mean of 16 stacks", "method": "A stack is periodic, with one perfect trigonal prismatic sheet of 12 formula units between the two faces of a film of the insulator. The film was melted and quenched alone by the learned potential PET-MAD, with every mass set to 25 u, and four hydrogens on each face, which extra anions balance (two H₂O in an oxide). Restraints kept it within 21 Å, the anions apart, and each hydrogen on an anion near its face. That potential, with D3's dispersion, laid the sheet on the film and set the stack's height. Then r²SCAN+rVV10 relaxed its atoms for up to about eight steps at Γ, and r²SCAN at one other k-point lined up the sheet and the film's middle by the potentials at their atoms. The insulator's edges are medians over 6 cells of the glass alone, which PET-MAD quenched and r²SCAN relaxed. They are from PBE0 with 1/ε∞ of exact exchange, in one snapshot of PET-MAD's zero-point and 300 K vibrations. The sheet is cut from the 2H crystal, as r²SCAN+rVV10 relaxes that. Its edges are the free sheet's in HSE06, each moved as spin–orbit coupling moves r²SCAN's. The code is our DFT code, but for the crystal, the spin–orbit shifts and the glass's ε∞, which are VASP's. The optical permittivity is from r²SCAN in VASP.", "check_against_measurements": {"summary": "This method failed its check, against 20 barriers for holes by photoemission on MoS₂ and WS₂ of one or more layers. A change of insulator was 1.31 eV off (root mean square), where 0.5 was allowed and predicting no change gives 1.28. The values were 1.0 eV off, and the worst, one each of TiO₂ and ZnO, 2.5 eV. Three changes of channel on silica were 0.95 eV off, against 0.57. Six conduction edges by internal photoemission were from 0.4 eV too low to 1.4 eV too high. These figures are from before hydrogen was tethered to the anions in the melt. The channel's gap, which the barrier for electrons subtracts, is unchecked, as are the density, the permittivity and the bonds.", "properties": {}}, "caveats": ["The barriers rest on the dipoles of the film's faces, which the potential and the assumed amount of hydrogen set, and the standard errors leave that out. The potential feels no long-range field, and nothing keeps a film unpolarised. So a stack's barriers are for the film's middle, between faces whose own can differ by 2 eV. An insulator that is grown on a sheet may meet it quite differently, and its screening of the sheet's gap isn't included.", "A stack has a gap if r²SCAN gives it over 0.3 eV at its one k-point. The others are averaged in, and the mean is unsound if they are the majority.", "By our own rule, a cell is partly crystallised if its cations' strongest Bragg peak is over half a perfect crystal's. Glassy ones have 0.15 to 0.4 of it, and some lie between.", "The hybrid's gaps of these glasses can miss those of real films by about 2 eV either way. Silica's is 9.9 eV against a measured 8.9 (Afanas'ev and Stesmans, 2000).", "The quick quench leaves defects in some films, such as molecules of water, or silicon with under four anions."], "percent_of_stacks_with_a_gap": 100.0, "channel_gap_ev": 1.799, "values": {"electron_barrier_ev": 1.415, "hole_barrier_ev": 2.844, "insulator_gap_ev": 6.058, "density_g_cm3": 7.316, "optical_permittivity": 3.675}, "standard_errors_of_sampling": {"electron_barrier_ev": 0.137, "hole_barrier_ev": 0.091, "insulator_gap_ev": 0.113, "density_g_cm3": 0.09, "optical_permittivity": 0.043}, "standard_deviation_between_stacks_ev": 0.354, "with_the_glass_edges_from": {"r2scan": {"electron_barrier_ev": 0.724, "hole_barrier_ev": 1.669}, "hse06": {"electron_barrier_ev": 1.113, "hole_barrier_ev": 2.392}, "dielectric_dependent_pbe0_at_rest": {"electron_barrier_ev": 1.531, "hole_barrier_ev": 2.934}}, "partly_crystallised_but_counted_with_the_rest": {"stacks": "0 of 16", "cells_of_the_glass": "0 of 6"}, "estimate_for_four_sheets": {"how": "No such stack was calculated. Four free sheets' edges are placed by the potentials at their outermost sheet's atoms, in the monolayer's line-up. They are from a 6×6 k-mesh, which can widen the gap by about 0.1 eV.", "electron_barrier_ev": 1.454, "hole_barrier_ev": 3.065, "channel_gap_ev": 1.539}, "definitions": "The barrier for holes is the channel's valence edge less the insulator's, and that for electrons is the insulator's conduction edge less the channel's. By our own rule, the glass's valence edge passes over one filled level for every 20 anions, which in oxides usually puts it 0.2 to 0.7 eV under the highest, and with nitrogen can put it further. Its conduction edge passes over up to as many empty levels that are spread over fewer than ten atoms.", "run_times": ["r²SCAN and HSE06 on the channel in our DFT code, 2 runs (3 to 12 atoms): 10 to 58 s each on 16 vCPUs (AMD EPYC).", "melt, quench and vibrations of the glass with PET-MAD, 6 runs (102 atoms): 838 to 933 s each on 4 vCPUs (Intel Xeon).", "r²SCAN relaxation of the glass in our DFT code, 6 runs (102 atoms): 213 to 309 s each on 16 vCPUs (AMD EPYC).", "levels of the glass in our DFT code, once with HSE06 and twice with dielectric-dependent PBE0, 6 runs (102 atoms): 456 to 827 s each on 16 vCPUs (AMD EPYC, Intel Xeon).", "melt and quench of the film with PET-MAD, 16 runs (132 atoms): 987 to 2,175 s each on 4 vCPUs (AMD EPYC, Intel Xeon).", "relaxation of the sheet on the film with PET-MAD and D3, 16 runs (168 atoms): 378 to 940 s each on 4 vCPUs (AMD EPYC, Intel Xeon).", "r²SCAN+rVV10 relaxation of the stack in our DFT code, 16 runs (168 atoms): 111 to 201 s each on 16 vCPUs (AMD EPYC)."]}